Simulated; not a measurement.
{"formula": "CoPd6Zn5", "space_group": "Immm", "property": "relaxed structure and formation energy", "method": {"name": "r²SCAN", "program": "dft", "known_error": "On magnetic metals in our tests, it missed measured formation enthalpies by 0.08 eV per atom and volumes by 2% on average. Its competing phases and elements may have used any of our builds. Put on one zero, their energies agreed within 0.13 meV per atom in nine of ten, but about one magnetic run in fifty ended in another state."}, "notes": ["A learned potential took the relaxation's first steps, and DFT finished it. No distortion of lower symmetry was looked for, except any that an order of spins or orbitals brings, so the crystal may be unstable against one.", "The hull is built from a list of measured and predicted phases of these elements, in the same method. Most of those were relaxed by a learned potential and then loosely by DFT, which in a few left the potential's cell as it was.", "In our tests the cohesive energies of 22 transition metals missed by 0.4 eV per atom on average, and a compound carries its elements' errors in proportion.", "The states at the Fermi level are averaged over about 0.1 eV.", "A label such as Pd1 counts that element's sites, in the structure's order.", "Our list of phases has no other structure of this formula, so none was compared.", "r²SCAN puts the magnetic metals Cr, Fe and Co too low in energy beside many of their compounds, so one that has been made can seem unstable, most of all where that element is among its competing phases. In our tests, the formation energies of CoSb, Co₂P, Zr₂Co, HfCo₂, FeGe, FeSi and Cr₃Si lay about 0.1 to 0.2 eV per atom above measured ones, but those of Pt's alloys with Cr or Fe (CrPt₃, FePt, FePt₃ and Fe₃Pt) lay about as far below.", "r²SCAN can give a metal moments that are too large, or that the real one lacks, and can choose the wrong order."], "caution": "Some of these results are doubtful; see the notes after them.", "structure": {"cell": {"a": 4.087, "b": 6.659, "c": 12.228}, "sites": [["Co", "2a", 0, 0, 0], ["Pd", "4h", 0, 0.2422, 0.5], ["Pd", "8l", 0, 0.2536, 0.1674], ["Zn", "2d", 0.5, 0, 0.5], ["Zn", "4i", 0, 0, 0.3311], ["Zn", "4j", 0.5, 0, 0.1599]], "relaxed_in": "r²SCAN", "before_relaxation": {"source": "a calculated one from the Alexandria database", "space_group": "Immm", "cell": {"a": 4.109, "b": 6.817, "c": 12.247}, "sites": [["Co", "2a", 0, 0, 0], ["Pd", "4h", 0, 0.2456, 0.5], ["Pd", "8l", 0, 0.2516, 0.1669], ["Zn", "2d", 0.5, 0, 0.5], ["Zn", "4i", 0, 0, 0.332], ["Zn", "4j", 0.5, 0, 0.1596]]}}, "values": {"formation_energy_eV_per_atom": -0.488, "energy_above_hull_meV_per_atom": 30, "cohesive_energy_eV_per_atom": 3.55, "band_gap_eV": 0.0, "states_at_fermi_level_per_eV_per_atom": 0.25, "unenhanced_sommerfeld_coefficient_mJ_per_K2_per_mol_of_atoms": 0.59, "density_g_per_cm3": 10.22, "volume_Å3_per_atom": 13.87, "magnetic_order": "ferromagnetic", "kind_of_order_is_decided_in_this_method": false, "net_moment_μB_per_formula_unit": 2.1, "dimensions_of_bonding": 3, "is_polar": false, "nearest_neighbours_Å": {"Pd–Zn": 2.6, "Co–Pd": 2.65}, "neighbours": {"Co": "8 Pd (4 at 2.65 and 4 at 2.67 Å) and 4 Zn at 2.83 Å [cuboctahedron]", "Pd1": "6 Zn (4 at 2.60 and 2 at 2.62 Å), 2 Co at 2.67 Å and 4 Pd at 2.89 Å", "Pd2": "7 Zn (4 at 2.62, 2 at 2.65 and 1 at 2.67 Å), 1 Co at 2.65 Å and 4 Pd (2 at 2.87 and 2 at 2.89 Å)", "Zn1": "8 Pd (4 at 2.60 and 4 at 2.62 Å) and 4 Zn at 2.91 Å", "Zn2": "8 Pd at 2.62 Å and 4 Zn (2 at 2.91 and 2 at 2.93 Å)", "Zn3": "8 Pd (2 at 2.60, 4 at 2.65 and 2 at 2.67 Å), 2 Co at 2.83 Å and 2 Zn at 2.93 Å"}, "lowest_mixture_of_other_formulas": [{"formula": "PdZn", "space_group": "P4/mmm", "share_of_atoms": 0.583, "formation_energy_eV_per_atom": -0.596, "structure_is_from": "the Materials Project"}, {"formula": "Pd5Zn3", "space_group": "Pbam", "share_of_atoms": 0.333, "formation_energy_eV_per_atom": -0.512, "structure_is_by_analogy": true}, {"formula": "Co", "share_of_atoms": 0.083}], "energy_above_that_mixture_meV_per_atom": 30}, "notes_on_the_results": {"notes": ["The formation energy is relative to ferromagnetic fcc Co (lower in r²SCAN than its usual form), fcc Pd (ferromagnetic in r²SCAN, unlike the real metal; the moments lower that metal by about 10 meV per Pd atom) and hcp Zn.", "The magnetic order is undecided, since the lowest states are too close to rank with confidence.", "The magnetic order is in doubt, since the runs that ranked the orders may have filled the orbitals differently."]}, "run_times": {"relaxation_and_ground_state": ["The learned potential PET-OMat, first guess at the structure, which DFT may not use (12 atoms): 8 s on 4 vCPUs (AMD EPYC).", "r²SCAN single point, 4 runs (12 atoms): from 15 s (72 k-points, spin-polarised) to 37 s (192 k-points, spin-polarised, light settings) on 4 vCPUs, summing to 1.8 min.", "r²SCAN single point, 7 runs (spin-polarised): from 11 s (12 atoms, 288 k-points, light settings) to 58 s (24 atoms, 256 k-points) on 16 vCPUs (AMD EPYC), summing to 4.0 min.", "r²SCAN relaxation, 2 runs (spin-polarised): 17 s (12 atoms, 243 k-points, 5 steps) and 34 s (24 atoms, 5×5×5 k-mesh, 4 steps) on 16 vCPUs (AMD EPYC).", "r²SCAN relaxation (24 atoms, 5×5×5 k-mesh, spin-polarised, 4 steps): 12 min on 32 vCPUs (Intel Xeon).", "r²SCAN single point, 2 runs (24 atoms, 256 k-points, spin-polarised): 3.5 to 8.6 min each on 32 vCPUs (AMD EPYC).", "r²SCAN single point with band energies (12 atoms, 480 k-points, bands at 233 k-points, spin-polarised): 37 s on 16 vCPUs (AMD EPYC).", "Together these used 14 vCPU-hours."]}}